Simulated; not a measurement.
{"material": "ZrO2 with uncompensated vacancies on 3.12% of the O sites, as a (001) film at -2% biaxial strain", "series": ["ZrO2 with n uncompensated anion vacancies, in a cell of 32 formula units, as a (001) film at -2% strain: the number n changes", "Fluorite oxides with 2 uncompensated anion vacancies, in a cell of 32 formula units, as a (001) film at -2% strain: the host changes", "ZrO2 with 2 uncompensated anion vacancies, in a cell of 32 formula units, as a (001) film: the strain changes"], "method": "Plane-wave PAW DFT in our DFT code, with static nuclei, in a neutral periodic cell of 32 formula units, Zr32O62. Structures were searched with the learned potential PET-MAD, which also proposed the steps, and relaxed on r²SCAN+rVV10's forces at the k-point (¼, ¼, ¼). Values in r²SCAN, PBEsol and LDA are each relaxed again in that functional, on its own lattice, and HSE06's are single points on the r²SCAN+rVV10 structures. Energies, gaps and charges are taken on four k-points that include Γ, after a search for lower electronic states, which also tries spin in the main method, and in the others if the gap is narrow. A gap is between the last filled and the first empty level there, a defect's included. The smooth cutoff is centred at 570 eV, or 510 eV in HSE06. The film is a bulk cell with no surfaces, whose plane is held at this strain from the same composition's stress-free polar phase (positive is tensile). It can stretch and shear out of that plane. The polar phase's long axis is a, its polar and spacer layers alternate along b, and its polar axis is c. Space groups are those of the pure oxides. The starting state was tested for a plateau by relaxing its atoms further, towards 0.001 eV/Å, and then its cell if they moved, and any fall of over 0.5 meV per formula unit was kept. The reversed states and any minimum on a route weren't tested so. Coordinations are Hoppe's effective ones, with their weighted bond lengths. The dopants' and vacancies' sites aren't searched again in the reversed state, so it can differ in energy. Uniform reversal is a climbing elastic band on which the rows of anions along c are held in step, as is the ions' net shift along a and b. The atoms are otherwise free. A barrier is its top over the starting state. That top wasn't tested for a second unstable direction, so a lower way may lie beside it. The polarisation is half the charge that a reversal moves along c, by Berry phases. Those phases, and the images' and the reversed state's energies, are at (¼, ¼, ¼). The steepest slope is the field along c at which the band's own path would run downhill throughout. Nothing is relaxed in a field, so it only estimates the intrinsic coercive field. Real films switch by nuclei and moving walls, at lower fields. The free path holds no atoms, and its barrier depends on the cell's size. It was searched with PET-MAD, on which its way between the saddles rests. The other methods have only the saddle that is highest in the main one. PET-MAD would relax an uncompensated vacancy as a charged one, so it searched with those filled, and DFT refined the summits with them empty. So a path that begins at such a vacancy wasn't looked for.", "known_errors": ["The checks against measurements give mean differences, for r²SCAN+rVV10 unless another method is named. Our marks were set beforehand. A value's is in brackets, and changes between compositions or stresses have to be within 50% of their size, with 80% going the right way.", "The polarisation by the tetragonal route, against spontaneous ones inferred from Y-doped HfO2 films: 12% off on 3 values (mark 20%). This met our marks.", "That polarisation, against √3 times the remanent one of (111) HfO2 films with Ce, Y or Zr: 2.1 times as large on 5 values (mark 20%); the changes are 46% off; 2 of 2 go the right way. This missed our marks. A remanent value counts only the part of a film that is polar and switches.", "The steepest slope of a uniform reversal's energy against its polarisation, on the route where it's least, against the coercive fields along c of (111) HfO2 films with Ce, Y or Zr: 7.7 times as large on 5 values (mark 50%). This missed our marks. Films switch by nuclei and moving walls.", "Barriers have no measured values. Other dopants weren't checked, nor the effects of vacancies or strain.", "VASP's r²SCAN+rVV10 differs by 4% on 22 barriers (of 74 meV per formula unit on average).", "In undoped crystals, on 24 barriers (of 106 meV per formula unit on average), the differences from the RPA are 5% for r²SCAN+rVV10, 7% for r²SCAN, 5% for PBEsol, 9% for LDA and 12% for HSE06.", "The free path is searched twice, the second time harder, and the lower sound one is kept. ", "Our DFT code warns that the Berry phases' mesh is coarse, but 2×2×4 k-points changed 15 polarisations by 0.3% at most.", "Another quasi-random arrangement of the dopants changed 48 uniform barriers by 11% on average, and 37 meV per formula unit at most."], "doubts": ["Some of these results are doubtful; see the notes after them."], "starting_state": {"r²SCAN+rVV10": {"a_b_c_A": [5.163, 4.962, 5.135], "volume_per_cation_site_A3": 32.89, "by_element": {"Zr": {"coordination": 6.5, "bond_A": 2.128, "bader_charge_e": 2.61}, "O": {"coordination": 3.4, "bond_A": 2.126, "bader_charge_e": -1.35}}, "mean_anion_shifts_from_fluorite_A": {"tetragonal_along_a": 0.357, "polar_along_c": 0.32, "antipolar_along_c": 0.316}, "mean_stress_in_the_plane_GPa": -9.5}, "gap_eV": {"r²SCAN+rVV10": 1.65, "HSE06": 2.28}}, "uniform_reversal": {"by the tetragonal structure": {"motion": "The threefold oxygens go back through their fluorite sites, and the same layers end polar.", "barrier_meV_per_formula_unit": {"r²SCAN+rVV10": 44.1, "r²SCAN": 42.6, "PBEsol": 42.7, "HSE06": 39.8}, "polarisation_uC_per_cm2": {"r²SCAN+rVV10": 61.8, "r²SCAN": 60.1, "PBEsol": 62.5, "LDA": 63.6}, "steepest_slope_as_a_field_there_and_back_MV_per_cm": {"r²SCAN+rVV10": [11.7, 11.5], "r²SCAN": [11.1, 10.9], "PBEsol": [11.3, 11.5], "LDA": [11.0, 11.6]}, "reversed_state's_energy_meV_per_formula_unit": {"r²SCAN+rVV10": 0.1, "r²SCAN": 0.1, "PBEsol": 0.2, "LDA": 0.2}, "r²SCAN+rVV10": {"tetragonal_minimum": "yes", "anions'_mean_travel_against_the_cations_A": 0.64, "effective_charge_of_an_anion_over_that_travel_e": -2.05, "images": {"charge_switched_uC_per_cm2": [0.0, 4.1, 10.3, 18.1, 29.5, 33.8, 40.7, 51.0, 62.0, 73.8, 84.6, 94.0, 105.1, 114.8, 123.7], "energy_meV_per_formula_unit": [0.0, 2.4, 13.3, 31.5, 44.3, 42.8, 34.6, 18.7, 11.4, 19.5, 36.5, 44.2, 32.4, 10.3, 0.1], "largest_force_left_eV_per_A": 0.08}}, "top": {"r²SCAN+rVV10": {"a_b_c_A": [5.163, 4.962, 5.154], "volume_per_cation_site_A3": 33.01, "by_element": {"Zr": {"coordination": 6.3, "bond_A": 2.124, "bader_charge_e": 2.62}, "O": {"coordination": 3.3, "bond_A": 2.124, "bader_charge_e": -1.35}}, "mean_anion_shifts_from_fluorite_A": {"tetragonal_along_a": 0.293, "polar_along_c": 0.156, "antipolar_along_c": 0.12}, "mean_stress_in_the_plane_GPa": -9.5}, "gap_eV": {"r²SCAN+rVV10": 1.36, "HSE06": 1.99}}}, "with the layers changing roles": {"motion": "The spacer layers turn polar as the polar ones turn into spacers. Halfway is the Pbcn structure, or the tetragonal one where the antipolar shift vanishes.", "barrier_meV_per_formula_unit": null, "polarisation_uC_per_cm2": {"r²SCAN+rVV10": 61.4, "r²SCAN": 59.5, "PBEsol": 61.8, "LDA": 63.0}, "steepest_slope_as_a_field_there_and_back_MV_per_cm": {"PBEsol": [11.2, 7.8], "LDA": [11.2, 10.2]}, "reversed_state's_energy_meV_per_formula_unit": {"r²SCAN+rVV10": 9.5, "r²SCAN": 9.7, "PBEsol": 8.5, "LDA": 6.6}, "no_field": "In r²SCAN+rVV10 and r²SCAN the band takes another way, or is too irregular for one.", "antipolar_shift_near_halfway_A": {"r²SCAN+rVV10": 0.0, "r²SCAN": 0.02, "PBEsol": 0.0, "LDA": 0.01}, "r²SCAN+rVV10": {"anions'_mean_travel_against_the_cations_A": 0.614, "effective_charge_of_an_anion_over_that_travel_e": -2.12, "images": {"charge_switched_uC_per_cm2": [0.0, 6.0, 11.9, 22.9, 37.0, 57.2, 59.2, 68.1, 75.1, 84.8, 93.5, 109.7, 122.7], "energy_meV_per_formula_unit": [0.0, 32.9, 54.5, 54.5, 64.2, 33.6, 12.8, 14.4, 22.1, 35.1, 40.5, 23.7, 9.5], "largest_force_left_eV_per_A": 2.0}}, "top": {"r²SCAN+rVV10": {"a_b_c_A": [5.163, 4.962, 5.151], "angles_deg": [90.1, 87.7, 90.0], "volume_per_cation_site_A3": 32.96, "by_element": {"Zr": {"coordination": 6.3, "bond_A": 2.128, "bader_charge_e": 2.62}, "O": {"coordination": 3.3, "bond_A": 2.128, "bader_charge_e": -1.35}}, "mean_anion_shifts_from_fluorite_A": {"tetragonal_along_a": 0.28, "polar_along_c": 0.121, "antipolar_along_c": 0.089}, "mean_stress_in_the_plane_GPa": -9.2}, "gap_eV": {"r²SCAN+rVV10": 0.72, "HSE06": 1.26}}}, "across the cation planes": {"motion": "The threefold oxygens go on through a plane of cations, by the Pbcm structure. That moves charge the opposite way to the other two routes.", "barrier_meV_per_formula_unit": {"r²SCAN+rVV10": 102.4, "r²SCAN": 115.5, "PBEsol": 103.7, "LDA": 99.4, "HSE06": 133.7}, "polarisation_uC_per_cm2": {"r²SCAN+rVV10": 63.3, "r²SCAN": 64.5, "PBEsol": 63.4, "LDA": 64.1}, "steepest_slope_as_a_field_there_and_back_MV_per_cm": {"r²SCAN+rVV10": [14.9, 14.7], "r²SCAN": [16.0, 15.8], "PBEsol": [15.8, 15.6], "LDA": [15.8, 15.8]}, "reversed_state's_energy_meV_per_formula_unit": {"r²SCAN+rVV10": 2.1, "r²SCAN": 2.0, "PBEsol": 2.4, "LDA": 2.6}, "r²SCAN+rVV10": {"anions'_mean_travel_against_the_cations_A": 0.686, "effective_charge_of_an_anion_over_that_travel_e": -1.96, "images": {"charge_switched_uC_per_cm2": [0.0, 8.4, 20.6, 36.4, 55.3, 63.3, 71.7, 90.2, 106.0, 118.2, 126.6], "energy_meV_per_formula_unit": [0.0, 8.0, 37.9, 82.8, 102.0, 100.9, 102.6, 83.7, 39.1, 9.9, 2.1], "largest_force_left_eV_per_A": 0.06}}, "top": {"r²SCAN+rVV10": {"a_b_c_A": [5.163, 4.962, 5.046], "volume_per_cation_site_A3": 32.32, "by_element": {"Zr": {"coordination": 6.1, "bond_A": 2.122, "bader_charge_e": 2.6}, "O": {"coordination": 3.1, "bond_A": 2.113, "bader_charge_e": -1.34}}, "mean_anion_shifts_from_fluorite_A": {"tetragonal_along_a": 0.405, "polar_along_c": 0.694, "antipolar_along_c": 0.689}, "bader_electrons_in_basins_with_no_nucleus": 0.29, "mean_stress_in_the_plane_GPa": -6.3}, "gap_eV": {"r²SCAN+rVV10": 1.89, "HSE06": 2.52}}}}, "easiest_uniform_route": {"r²SCAN+rVV10": "by the tetragonal structure", "r²SCAN": "by the tetragonal structure", "PBEsol": "by the tetragonal structure", "HSE06": "by the tetragonal structure"}, "lowest_free_path_found": {"search": "PET-MAD relaxed 14 paths, towards 3 reversed states. The one that was kept, by its r²SCAN+rVV10 top, began as the route across the cation planes, taken by single rows of oxygen. It has 6 high summits in PET-MAD, of which r²SCAN+rVV10 refined 4.", "barrier_meV_per_formula_unit": {"r²SCAN+rVV10": 29.5, "r²SCAN": 29.8, "PBEsol": 27.4, "LDA": 30.5, "HSE06": 33.3}, "PET-MAD": {"deepest_well_on_the_way_under_both_polar_states_meV_per_formula_unit": 31}, "r²SCAN+rVV10": {"barrier_eV_per_cell": 0.94, "barrier_over_the_lowest_uniform_one": 0.67, "rows_of_oxygen_at_the_top": {"under a fifth of the way": 4, "on their way": 4, "over four fifths of the way": 0}}, "top": {"r²SCAN+rVV10": {"a_b_c_A": [5.163, 4.962, 5.144], "angles_deg": [87.8, 90.1, 90.0], "volume_per_cation_site_A3": 32.92, "by_element": {"Zr": {"coordination": 6.4, "bond_A": 2.123, "bader_charge_e": 2.6}, "O": {"coordination": 3.3, "bond_A": 2.12, "bader_charge_e": -1.34}}, "mean_anion_shifts_from_fluorite_A": {"tetragonal_along_a": 0.359, "polar_along_c": 0.45, "antipolar_along_c": 0.443}, "mean_stress_in_the_plane_GPa": -8.9}, "gap_eV": {"r²SCAN+rVV10": 1.76, "HSE06": 2.37}}}, "changes": {"from": "ZrO2 with uncompensated vacancies on 3.12% of the O sites, as a (001) film at 0% biaxial strain", "the barrier to uniform reversal by the tetragonal structure, in meV per formula unit": {"r²SCAN+rVV10": -1.3, "r²SCAN": -0.8, "PBEsol": -3.9, "HSE06": -2.9, "methods_agree_on_the_sign": "too close to tell"}, "the barrier to uniform reversal across the cation planes, in meV per formula unit": {"r²SCAN+rVV10": -8.4, "r²SCAN": -11.4, "PBEsol": -10.6, "LDA": -5.3, "HSE06": -14.2, "methods_agree_on_the_sign": "yes"}, "the barrier on the lowest free path found, in meV per formula unit": {"r²SCAN+rVV10": -5.7, "r²SCAN": -6.9, "PBEsol": -5.3, "LDA": -3.9, "HSE06": -7.1, "methods_agree_on_the_sign": "yes"}, "the polarisation that reverses by the tetragonal structure, in μC/cm²": {"r²SCAN+rVV10": 6.1, "r²SCAN": 6.4, "PBEsol": 5.7, "LDA": 4.7, "methods_agree_on_the_sign": "yes"}, "the polarisation that reverses across the cation planes, in μC/cm²": {"r²SCAN+rVV10": -1.1, "r²SCAN": -1.5, "PBEsol": -0.6, "LDA": 0.5, "methods_agree_on_the_sign": "no"}}, "r²SCAN+rVV10_structure_at_the_top_by_the_tetragonal_structure": {"cell_A": [[10.327, 0.0, 0.0], [0.0, 9.924, 0.0], [0.004, 0.016, 10.308]], "fractional_positions": {"Zr": "0.0080 0.0034 0.0123; 0.0089 0.0041 0.5093; 0.9918 0.2485 0.2641; 0.9904 0.2438 0.7602; 0.0098 0.5026 0.0099; 0.0100 0.5052 0.5115; 0.9921 0.7477 0.2606; 0.9916 0.7447 0.7603; 0.2456 0.0070 0.2605; 0.2399 0.0047 0.7605; 0.2535 0.2443 0.0172; 0.2606 0.2400 0.5037; 0.2428 0.5042 0.2601; 0.2417 0.5019 0.7601; 0.2596 0.7449 0.0088; 0.2577 0.7467 0.5100; 0.5078 0.0055 0.0095; 0.5080 0.0005 0.5128; 0.4940 0.2471 0.2604; 0.4881 0.2448 0.7587; 0.5076 0.5023 0.0098; 0.5073 0.5026 0.5111; 0.4910 0.7474 0.2591; 0.4910 0.7437 0.7613; 0.7415 0.0027 0.2615; 0.7418 0.0034 0.7614; 0.7602 0.2475 0.0111; 0.7557 0.2456 0.5125; 0.7410 0.5064 0.2593; 0.7419 0.5033 0.7606; 0.7597 0.7449 0.0088; 0.7579 0.7440 0.5110", "O": "0.1127 0.1345 0.3845; 0.1406 0.1385 0.6397; 0.1060 0.1404 0.8966; 0.0953 0.3784 0.1540; 0.1627 0.3922 0.4109; 0.0810 0.3977 0.6693; 0.1675 0.3956 0.9153; 0.1417 0.6348 0.1399; 0.1077 0.6371 0.3887; 0.1430 0.6377 0.6386; 0.1073 0.6365 0.8897; 0.0854 0.9018 0.1686; 0.1624 0.8929 0.4153; 0.0845 0.8939 0.6626; 0.1628 0.8917 0.9108; 0.3904 0.1128 0.1445; 0.3897 0.1149 0.6322; 0.3552 0.1141 0.8886; 0.3415 0.3615 0.1599; 0.4134 0.3518 0.4130; 0.3351 0.3582 0.6593; 0.4153 0.3569 0.9101; 0.3930 0.6141 0.1391; 0.3578 0.6141 0.3895; 0.3927 0.6145 0.6387; 0.3584 0.6138 0.8885; 0.3345 0.8559 0.1595; 0.4080 0.8677 0.4039; 0.3370 0.8599 0.6606; 0.4139 0.8579 0.9115; 0.6455 0.1364 0.1389; 0.6001 0.1312 0.3885; 0.6410 0.1330 0.6388; 0.6063 0.1371 0.8883; 0.5899 0.3934 0.1595; 0.6618 0.3885 0.4080; 0.5869 0.3890 0.6599; 0.6655 0.3931 0.9127; 0.6428 0.6393 0.1397; 0.6059 0.6340 0.3892; 0.6416 0.6330 0.6384; 0.6084 0.6359 0.8889; 0.5845 0.8952 0.1628; 0.6619 0.8881 0.4100; 0.5872 0.8891 0.6631; 0.6633 0.8934 0.9142; 0.9003 0.1183 0.1405; 0.8556 0.1151 0.3902; 0.8913 0.1115 0.6398; 0.8564 0.1135 0.8903; 0.8407 0.3626 0.1608; 0.9136 0.3576 0.4161; 0.8339 0.3542 0.6636; 0.9151 0.3574 0.9114; 0.8938 0.6162 0.1391; 0.8579 0.6141 0.3892; 0.8917 0.6125 0.6392; 0.8585 0.6122 0.8891; 0.8372 0.8612 0.1586; 0.9115 0.8596 0.4104; 0.8350 0.8557 0.6620; 0.9133 0.8567 0.9101"}}, "notes_on_the_results": {"doubts": ["A force of 1.60 eV/Å is left in the top of the route with the layers changing roles, so its energy isn't given.", "In r²SCAN, the top of the route with the layers changing roles didn't settle, so it has no value there.", "In images of the route with the layers changing roles, our DFT code warned of cancelled_moments.", "In PET-MAD the free path passes through a structure 31 meV per formula unit below both polar states. The barrier that is given counts from the start, and the climb out of that structure is larger."]}, "run_times": ["tighter r²SCAN+rVV10 relaxations of the phases in our DFT code, 6 runs (94 atoms): 53 to 189 s each on 8 vCPUs (AMD EPYC, Intel Xeon).", "one route's r²SCAN+rVV10 relaxations and elastic bands in our DFT code, with starts and steps from PET-MAD, 3 runs (94 atoms): 1,556 to 9,712 s each on 8 vCPUs (Intel Xeon).", "a search for paths with PET-MAD, and its r²SCAN+rVV10 saddles in our DFT code, 2 runs (94 atoms): 3,695 to 4,383 s each on 16 vCPUs (Intel Xeon).", "r²SCAN+rVV10 single points in our DFT code, with a search for lower electronic states and Bader charges (94 atoms): 2,984 s on 8 vCPUs (AMD EPYC 9755).", "the phases, bands and saddle relaxed again in r²SCAN, in our DFT code, with steps from PET-MAD (94 atoms): 7,243 s on 8 vCPUs (AMD EPYC 9755).", "tighter r²SCAN relaxations of the phases in our DFT code (94 atoms): 286 s on 8 vCPUs (AMD EPYC 9755).", "r²SCAN single points in our DFT code, with a search for lower electronic states (94 atoms): 1,612 s on 8 vCPUs (AMD EPYC 9755).", "the phases, bands and saddle relaxed again in PBEsol, in our DFT code, with steps from PET-MAD (94 atoms): 4,284 s on 8 vCPUs (AMD EPYC 9755).", "tighter PBEsol relaxations of the phases in our DFT code (94 atoms): 187 s on 8 vCPUs (AMD EPYC 9755).", "PBEsol single points in our DFT code, with a search for lower electronic states (94 atoms): 332 s on 8 vCPUs (AMD EPYC 9755).", "the phases, bands and saddle relaxed again in LDA, in our DFT code, with steps from PET-MAD (94 atoms): 3,184 s on 8 vCPUs (AMD EPYC).", "tighter LDA relaxations of the phases in our DFT code (94 atoms): 136 s on 8 vCPUs (AMD EPYC).", "LDA single points in our DFT code, with a search for lower electronic states (94 atoms): 286 s on 8 vCPUs (AMD EPYC 9755).", "HSE06 single points in our DFT code, with a search for lower electronic states (94 atoms): 172 s on one H100.", "r²SCAN+rVV10 single points in our DFT code, with a search for lower electronic states and Berry phases (94 atoms): 1,798 s on 8 vCPUs (AMD EPYC).", "r²SCAN single points in our DFT code, with a search for lower electronic states and Berry phases (94 atoms): 3,598 s on 8 vCPUs (AMD EPYC 9755).", "PBEsol single points in our DFT code, with a search for lower electronic states and Berry phases (94 atoms): 543 s on 8 vCPUs (AMD EPYC 9755).", "LDA single points in our DFT code, with a search for lower electronic states and Berry phases (94 atoms): 335 s on 8 vCPUs (AMD EPYC)."]}